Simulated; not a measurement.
{"formula": "Y3Co2Si7", "space_group": "Amm2", "property": "optical response and colour of a metal", "method": {"name": "r²SCAN", "program": "dft", "known_error": "In our tests on 21 metals, its reflectance near 633 nm missed the measured one by 4 percentage points in the median, but by 19 to 28 in copper, TiN and AuAl₂, and in an earlier test by 38 in VN."}, "notes": ["The spectrum is that of independent particles, without local fields or spin–orbit coupling. The free electrons' damping isn't calculated, but taken as 0.1 eV. The transitions between bands are smeared by 0.1 eV, and their lifetimes, which would smooth peaks and dips, are left out.", "A reflectance is a flat surface's at normal incidence, and the colour is that of its mirror reflection in daylight. They and ε are means over polarisations. The film is free-standing and has that mean ε, and the sunlight is AM1.5G. The sphere is far smaller than the wavelength, and a value for a range is a mean over photon energy. The dip is the lowest clear local minimum from 390 to 750 nm, and its place is only rough.", "The lowest plasmon is taken as the first energy at which ε₁ rises through zero with an ε₂ under 2, or under 5 if that zero is sharp. The strongest peak of energy loss can lie far higher. Over 8 eV ε₁ often grazes zero, so the plasmon can be many eV wide, and another zero could have counted. Its energy hasn't been tested against measurement.", "The remaining notes are on the crystal's structure and ground state.", "r²SCAN puts the magnetic metals Cr, Fe and Co too low in energy beside many of their compounds, so one that has been made can seem unstable, most of all where that element is among its competing phases."], "values": {"unscreened_plasma_energy_of_free_electrons_eV": 3.65, "least_unscreened_plasma_energy_over_polarisations_eV": 2.09, "polarisation_of_plasmon_and_onset": "along b", "lowest_plasmon_eV": 17.11, "interband_onset_eV": null, "reflectance_percent": {"450 nm": 52, "550 nm": 55, "633 nm": 51, "650 nm": 51}, "permittivity_at_633_nm": {"ε1": 7.7, "ε2": 23}, "dip_in_reflectance": {"wavelength_nm": 690, "reflectance_percent": 50}, "interband_ε2": {"0.5 eV": 57, "0.75 eV": 33, "1 eV": 24, "1.25 eV": 24, "1.5 eV": 21, "2 eV": 23, "3 eV": 17, "5 eV": 10}, "colour_CIELAB": {"L*": 79, "a*": -4, "b*": 2, "C*": 4}, "sunlight_absorbed_by_an_opaque_piece_percent": 44, "daylight_through_a_10_nm_film_percent": 18, "width_of_hyperbolic_range_eV": 0.0, "absorption_of_a_small_sphere_in_water_um2_per_um3": {"400 to 700 nm": 12, "700 to 1350 nm": 5.6}, "mean_interband_ε2_from_800_to_2500_nm": 29}, "structure": {"cell": {"a": 4.04, "b": 3.988, "c": 24.656}, "sites": [["Y", "2a", 0, 0, 0], ["Y", "2a", 0, 0, 0.3688], ["Y", "2b", 0.5, 0, 0.6833], ["Co", "2b", 0.5, 0, 0.5548], ["Co", "2b", 0.5, 0, 0.8142], ["Si", "2a", 0, 0, 0.2033], ["Si", "2a", 0, 0, 0.5946], ["Si", "2a", 0, 0, 0.775], ["Si", "2b", 0.5, 0, 0.0942], ["Si", "2b", 0.5, 0, 0.2749], ["Si", "2b", 0.5, 0, 0.4636], ["Si", "2b", 0.5, 0, 0.9061]], "relaxed_in": "r²SCAN", "starting_structure": "a calculated one, made by putting other elements into a structure from the Materials Project or the Crystallography Open Database and relaxing it with the learned potential PET-OMat"}, "ground_state": {"method": "r²SCAN", "program": "dft", "energy_above_hull_meV_per_atom": 44, "magnetic_order": "none"}, "notes_on_the_results": {"notes": ["The free electrons' plasma energy is 3.65 eV (4.0 along a, 4.4 along b and 2.1 along c). The plasmon is given for light polarised along b, where the crystal conducts best. That polarisation's ε₁ first rises through zero at 1.56 eV, but with an ε₂ of 19 that is too damped to count as a plasmon. The lowest zero that is sharp, or has little loss, is the plasmon at 17.11 eV.", "For light polarised along b, the ε₂ of the transitions between bands is already over 1 at 0.3 eV, the lowest energy that is looked at, so no onset is given. A clear window, in which it stays under 1 just above the plasmon, is looked for only where the plasmon lies under 5 eV.", "At 633 nm, depending on the polarisation, it reflects 50% along a, 49% along b and 55% along c, a contrast of 6 points.", "The absorption of a small sphere of it in water has no strong, clear peak between 0.5 and 5 eV, but rises to 52 μm² per μm³ by 5 eV. The sphere's plasmon needs ε₁ near −3.5 and a small ε₂.", "From 2.38 eV to 3.52 eV, ε₁ is negative for one polarisation and positive for another, and that is the widest of several such stretches. But to count as hyperbolic it has to be larger in size than ε₂ in both, and no such range is 0.05 eV wide. Within that stretch it comes nearest at 3.04 eV, where ε is −0.93 + 17i along a, 2.9 + 17i along b and −2.8 + 17i along c."]}, "run_times": {"this_property": ["r²SCAN single point with independent-particle optics (12 atoms, 432 k-points, 134 bands, k·p interpolation between the k-points): 4.0 min on 4 vCPUs (Intel Xeon)."]}}